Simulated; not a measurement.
{"series": "B on N's site in GaN, at each charge, as a scatterer of heat", "what_changes": "the charge", "about": "These values are gathered from the members' own records, and the series may have further members that aren't given here. A pair of members is compared in the methods that have both. The methods disagree on it if two put it in opposite orders, each by more than any stated margin, and it's otherwise too close to tell if one is within that margin. Signs are counted likewise. A percentage is null where the mean size is within the margin. Agreement between methods doesn't show that they're right.", "quantities": [{"quantity": "the thermal resistivity that 1e20 defects per cm³ add at 300 K, in m K/kW", "methods_and_checks": ["Each value is from VASP's force constants in that method, our T-matrix for one defect, and phono3py's Boltzmann equation, with our own sum over the three lowest branches. HSE06 and PBEsol take part of their force constants from r²SCAN, so the three aren't independent. Scattering by free carriers is left out, and for dopants that give them the measured added resistivity is typically four times r²SCAN's. For other impurities r²SCAN's is typically off by a factor of 1.6, either way. Both missed our pass mark of 1.5. Defects nearly always lower the conductivity, so the tally of signs says little here."], "members": [{"member": "a charge of +4", "note": "It's rough in r²SCAN and HSE06, for a reason that its own record gives. In r²SCAN the guest has moved 3.0 Å off the site of the N that it replaces, so it isn't a plain substitution, and is more like an interstitial beside a vacancy.", "r²SCAN": 15.5, "HSE06": 14.3}, {"member": "a charge of −1", "r²SCAN": 5.83, "HSE06": 6.74, "PBEsol": 5.97}], "agreement": {"all methods": {"on_each_member's_sign": {"agree": 2, "disagree": 0}, "on_each_pair's_order": {"agree": 1, "disagree": 0}}, "HSE06 against r²SCAN": {"on_each_member's_sign": {"agree": 2, "disagree": 0}, "on_each_pair's_order": {"agree": 1, "disagree": 0}, "mean_difference": -0.145, "mean_absolute_difference_as_percent_of_the_mean_size": 9.9, "mean_absolute_difference_in_changes_between_members_as_percent_of_their_mean_size": 21.8}}}, {"quantity": "the fall in the conductivity, as a mean over directions, at 300 K with 1e20 defects per cm³, in per cent", "methods_and_checks": ["Each value is from VASP's force constants in that method, our T-matrix for one defect, and phono3py's Boltzmann equation, with our own sum over the three lowest branches. HSE06 and PBEsol take part of their force constants from r²SCAN, so the three aren't independent. Scattering by free carriers is left out, and for dopants that give them the measured added resistivity is typically four times r²SCAN's. For other impurities r²SCAN's is typically off by a factor of 1.6, either way. Both missed our pass mark of 1.5. Defects nearly always lower the conductivity, so the tally of signs says little here."], "members": [{"member": "a charge of +4", "note": "It's rough in r²SCAN and HSE06, for a reason that its own record gives. In r²SCAN the guest has moved 3.0 Å off the site of the N that it replaces, so it isn't a plain substitution, and is more like an interstitial beside a vacancy.", "r²SCAN": 78.6, "HSE06": 77.0}, {"member": "a charge of −1", "r²SCAN": 57.9, "HSE06": 61.2, "PBEsol": 56.9}], "agreement": {"margin": 1.0, "all methods": {"on_each_member's_sign": {"agree": 2, "disagree": 0}, "on_each_pair's_order": {"agree": 1, "disagree": 0}}, "HSE06 against r²SCAN": {"on_each_member's_sign": {"agree": 2, "disagree": 0}, "on_each_pair's_order": {"agree": 1, "disagree": 0}, "mean_difference": 0.85, "mean_absolute_difference_as_percent_of_the_mean_size": 3.6, "mean_absolute_difference_in_changes_between_members_as_percent_of_their_mean_size": 23.7}}}, {"quantity": "the guest's mean stiffness against being moved alone, as a change in per cent from that of the atom that it replaces", "methods_and_checks": ["Each value is from VASP's force constants in that method, our T-matrix for one defect, and phono3py's Boltzmann equation, with our own sum over the three lowest branches. HSE06 and PBEsol take part of their force constants from r²SCAN, so the three aren't independent. Scattering by free carriers is left out, and for dopants that give them the measured added resistivity is typically four times r²SCAN's. For other impurities r²SCAN's is typically off by a factor of 1.6, either way. Both missed our pass mark of 1.5."], "members": [{"member": "a charge of +4", "note": "It's rough in r²SCAN and HSE06, for a reason that its own record gives. In r²SCAN the guest has moved 3.0 Å off the site of the N that it replaces, so it isn't a plain substitution, and is more like an interstitial beside a vacancy.", "r²SCAN": 40.0, "HSE06": 47.0}, {"member": "a charge of −1", "r²SCAN": -11.0, "HSE06": -13.0, "PBEsol": -8.0}], "agreement": {"margin": 2.0, "all methods": {"on_each_member's_sign": {"agree": 2, "disagree": 0}, "on_each_pair's_order": {"agree": 1, "disagree": 0}}, "HSE06 against r²SCAN": {"on_each_member's_sign": {"agree": 2, "disagree": 0}, "on_each_pair's_order": {"agree": 1, "disagree": 0}, "mean_difference": 2.5, "mean_absolute_difference_as_percent_of_the_mean_size": 17.6, "mean_absolute_difference_in_changes_between_members_as_percent_of_their_mean_size": 17.6}}}]}